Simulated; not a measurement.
{"series": "Loss of iPr from Ga(iPr)Z2 as a radical, in the gas", "what_changes": "the ligand Z, which stays", "about": "These values are gathered from the members' own records, and the series may have further members that aren't given here. A pair of members is compared in the methods that have both. The methods disagree on it if two put it in opposite orders, each by more than any stated margin, and it's otherwise too close to tell if one is within that margin. Signs are counted likewise. A percentage is null where the mean size is within the margin. Agreement between methods doesn't show that they're right.", "quantities": [{"quantity": "the reaction's enthalpy at 298 K, in kJ/mol", "methods_and_checks": ["Single points, in Gaussian bases, on PBE0-D3(BJ) structures, with shared vibrational and spin–orbit terms. CCSD(T) is in a triple-zeta basis, with MP2's correction to quadruple zeta. A member may never have been made. The check that follows covers only the members that are marked as within it. On 36 measured main-group bond enthalpies (nearly all to H, halogens or alkyls, and none of them to Ga or In), ωB97M-V is off by a mean of 10 kJ/mol (3.1%), and passes the marks that were set beforehand."], "members": [{"member": "GaH2(iPr) (Z = H)", "ωB97M-V": 275.0, "PBE0-D3(BJ)": 262.6, "r²SCAN-D4": 248.7, "ωB97M(2)": 283.6, "CCSD(T)": 284.8}, {"member": "GaMe2(iPr) (Z = Me)", "ωB97M-V": 276.1, "PBE0-D3(BJ)": 262.1, "r²SCAN-D4": 247.9, "ωB97M(2)": 283.9, "CCSD(T)": 285.7}, {"member": "Ga(iPr)3 (Z = iPr, isopropyl)", "ωB97M-V": 270.8, "PBE0-D3(BJ)": 255.2, "r²SCAN-D4": 239.4, "ωB97M(2)": 278.1, "CCSD(T)": 279.1}, {"member": "Ga(iPr)Cl2 (Z = Cl)", "ωB97M-V": 279.8, "PBE0-D3(BJ)": 267.4, "r²SCAN-D4": 253.3, "ωB97M(2)": 289.3, "CCSD(T)": 291.9}], "agreement": {"margin": 4.0, "all methods": {"on_each_member's_sign": {"agree": 4, "disagree": 0}, "on_each_pair's_order": {"agree": 4, "disagree": 0, "too_close_to_tell": 2}}, "PBE0-D3(BJ) against ωB97M-V": {"on_each_member's_sign": {"agree": 4, "disagree": 0}, "on_each_pair's_order": {"agree": 4, "disagree": 0, "too_close_to_tell": 2}, "mean_difference": -13.6, "mean_absolute_difference_as_percent_of_the_mean_size": 4.9, "mean_absolute_difference_in_changes_between_members_as_percent_of_their_mean_size": 39.9}, "r²SCAN-D4 against ωB97M-V": {"on_each_member's_sign": {"agree": 4, "disagree": 0}, "on_each_pair's_order": {"agree": 4, "disagree": 0, "too_close_to_tell": 2}, "mean_difference": -28.1, "mean_absolute_difference_as_percent_of_the_mean_size": 10.2, "mean_absolute_difference_in_changes_between_members_as_percent_of_their_mean_size": 60.5}, "ωB97M(2) against ωB97M-V": {"on_each_member's_sign": {"agree": 4, "disagree": 0}, "on_each_pair's_order": {"agree": 4, "disagree": 0, "too_close_to_tell": 2}, "mean_difference": 8.3, "mean_absolute_difference_as_percent_of_the_mean_size": 3.0, "mean_absolute_difference_in_changes_between_members_as_percent_of_their_mean_size": 26.3}, "CCSD(T) against ωB97M-V": {"on_each_member's_sign": {"agree": 4, "disagree": 0}, "on_each_pair's_order": {"agree": 4, "disagree": 0, "too_close_to_tell": 2}, "mean_difference": 9.95, "mean_absolute_difference_as_percent_of_the_mean_size": 3.6, "mean_absolute_difference_in_changes_between_members_as_percent_of_their_mean_size": 41.3}}}, {"quantity": "the length of the bond that breaks, in Å", "methods_and_checks": ["Relaxed in PBE0-D3(BJ), in the DFT code. On 33 measured gas-phase bond lengths, PBE0-D3(BJ) is off by a mean of 0.009 Å (0.5%), and passes the marks that were set beforehand."], "members": [{"member": "GaH2(iPr) (Z = H)", "PBE0-D3(BJ)": 1.974}, {"member": "GaMe2(iPr) (Z = Me)", "PBE0-D3(BJ)": 1.983}, {"member": "Ga(iPr)3 (Z = iPr, isopropyl)", "PBE0-D3(BJ)": 1.987}, {"member": "Ga(iPr)Cl2 (Z = Cl)", "PBE0-D3(BJ)": 1.958}]}]}